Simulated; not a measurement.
{"series": "Loss of X from CX4 as a radical, in the gas", "what_changes": "the ligand X", "about": "These values are gathered from the members' own records, and the series may have further members that aren't given here. A pair of members is compared in the methods that have both. The methods disagree on it if two put it in opposite orders, each by more than any stated margin, and it's otherwise too close to tell if one is within that margin. Signs are counted likewise. A percentage is null where the mean size is within the margin. Agreement between methods doesn't show that they're right.", "quantities": [{"quantity": "the reaction's enthalpy at 298 K, in kJ/mol", "methods_and_checks": ["Single points, in Gaussian bases, on PBE0-D3(BJ) structures, with shared vibrational and spin–orbit terms. CCSD(T) is in a triple-zeta basis, with MP2's correction to quadruple zeta. A member may never have been made. The check that follows covers only the members that are marked as within it. On 36 measured main-group bond enthalpies (nearly all to H, halogens or alkyls, and none of them to Ga or In), ωB97M-V is off by a mean of 10 kJ/mol (3.1%), and passes the marks that were set beforehand."], "members": [{"member": "CH4 (X = H)", "note": "It's within the check.", "ωB97M-V": 438.7, "PBE0-D3(BJ)": 426.1, "r²SCAN-D4": 419.3, "ωB97M(2)": 440.6, "CCSD(T)": 436.2}, {"member": "CF4 (X = F)", "note": "It's within the check.", "ωB97M-V": 544.7, "PBE0-D3(BJ)": 525.4, "r²SCAN-D4": 525.0, "ωB97M(2)": 539.4, "CCSD(T)": 540.4}, {"member": "CCl4 (X = Cl)", "note": "It's within the check.", "ωB97M-V": 286.8, "PBE0-D3(BJ)": 271.6, "r²SCAN-D4": 264.8, "ωB97M(2)": 286.4, "CCSD(T)": 281.4}, {"member": "CI4 (X = I)", "note": "It's within the check.", "ωB97M-V": 146.5, "PBE0-D3(BJ)": 142.8, "r²SCAN-D4": 128.2, "ωB97M(2)": 162.1, "CCSD(T)": 158.9}], "agreement": {"margin": 4.0, "all methods": {"on_each_member's_sign": {"agree": 4, "disagree": 0}, "on_each_pair's_order": {"agree": 6, "disagree": 0}}, "PBE0-D3(BJ) against ωB97M-V": {"on_each_member's_sign": {"agree": 4, "disagree": 0}, "on_each_pair's_order": {"agree": 6, "disagree": 0}, "mean_difference": -12.7, "mean_absolute_difference_as_percent_of_the_mean_size": 3.6, "mean_absolute_difference_in_changes_between_members_as_percent_of_their_mean_size": 3.7}, "r²SCAN-D4 against ωB97M-V": {"on_each_member's_sign": {"agree": 4, "disagree": 0}, "on_each_pair's_order": {"agree": 6, "disagree": 0}, "mean_difference": -19.9, "mean_absolute_difference_as_percent_of_the_mean_size": 5.6, "mean_absolute_difference_in_changes_between_members_as_percent_of_their_mean_size": 0.8}, "ωB97M(2) against ωB97M-V": {"on_each_member's_sign": {"agree": 4, "disagree": 0}, "on_each_pair's_order": {"agree": 6, "disagree": 0}, "mean_difference": 2.95, "mean_absolute_difference_as_percent_of_the_mean_size": 1.6, "mean_absolute_difference_in_changes_between_members_as_percent_of_their_mean_size": 4.8}, "CCSD(T) against ωB97M-V": {"on_each_member's_sign": {"agree": 4, "disagree": 0}, "on_each_pair's_order": {"agree": 6, "disagree": 0}, "mean_difference": 0.05, "mean_absolute_difference_as_percent_of_the_mean_size": 1.7, "mean_absolute_difference_in_changes_between_members_as_percent_of_their_mean_size": 4.1}}}, {"quantity": "the length of the bond that breaks, in Å", "methods_and_checks": ["Relaxed in PBE0-D3(BJ), in the DFT code. On 33 measured gas-phase bond lengths, PBE0-D3(BJ) is off by a mean of 0.009 Å (0.5%), and passes the marks that were set beforehand."], "members": [{"member": "CH4 (X = H)", "PBE0-D3(BJ)": 1.089}, {"member": "CF4 (X = F)", "PBE0-D3(BJ)": 1.318}, {"member": "CCl4 (X = Cl)", "PBE0-D3(BJ)": 1.763}, {"member": "CI4 (X = I)", "PBE0-D3(BJ)": 2.149}]}]}